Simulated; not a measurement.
{"formula": "C16H12CdN10O6", "space_group": "P-1", "property": "Bader charges", "method": {"name": "r²SCAN+rVV10, with Bader's analysis of the density", "program": "our DFT code", "known_error": "In our tests on over 100 crystals, our DFT code's and VASP's mean charges of an element differed by 0.01 e in the median, and by about 0.3 e at most, in perchlorates, where our DFT code's match a calculation with all the electrons."}, "notes": ["Sites are numbered by element in the order of the structure's list, and are given only where an element's atoms differ by 0.05 e or more.", "A Bader charge is not an oxidation state: in a salt it's usually smaller, and in an alloy it also counts how the atoms share the space.", "Our own script averages the atoms' charges, and gives any maximum of the density on a bond between two like atoms of a non-metal or metalloid to those atoms.", "The remaining notes are on the crystal's structure and ground state.", "The gap in r²SCAN+rVV10 is typically 20 to 30% too narrow, by our tests."], "caution": "The crystal's structure or ground state is in some doubt; see the notes after the results.", "values": {"mean_charges_e": {"Cd": 1.42, "C": 0.6, "O": -0.53, "N": -0.93, "H": 0.12}, "charges_of_unlike_sites_e": {"C1": -0.01, "C2": 0.43, "C3": 1.79, "C4": 0.05, "C5": 0.07, "C6": 1.8, "C7": 0.44, "C8": 0.26, "O1": -0.62, "O2": -0.46, "O3": -0.51, "N1": -1.39, "N2": -0.69, "N3": -1.41, "N4": 0.36, "N5": -1.54, "H1": 0.18, "H2": 0.07, "H3": 0.1, "H4": 0.06, "H5": 0.15, "H6": 0.15}, "mean_basin_volumes_Å3": {"Cd": 14.5, "C": 9.1, "O": 15.5, "N": 14.7, "H": 5.9}}, "structure": {"cell": {"a": 7.627, "b": 7.358, "c": 9.392, "alpha": 81.18, "beta": 66.37, "gamma": 80.09}, "sites": [["Cd", "1a", 0, 0, 0], ["C", "2i", 0.1793, 0.8366, 0.4277], ["C", "2i", 0.2336, 0.4165, 0.7424], ["C", "2i", 0.2289, 0.2614, 0.0746], ["C", "2i", 0.3753, 0.5254, 0.7142], ["C", "2i", 0.3801, 0.7406, 0.3645], ["C", "2i", 0.4494, 0.7739, 0.9683], ["C", "2i", 0.4698, 0.1586, 0.6642], ["C", "2i", 0.4333, 0.5535, 0.3361], ["O", "2i", 0.1496, 0.1302, 0.7456], ["O", "2i", 0.1395, 0.5081, 0.3429], ["O", "2i", 0.3273, 0.2674, 0.3838], ["N", "2i", 0.0728, 0.2254, 0.1053], ["N", "2i", 0.2824, 0.2339, 0.7186], ["N", "2i", 0.2962, 0.8444, 0.9776], ["N", "2i", 0.2892, 0.4353, 0.3567], ["N", "2i", 0.3908, 0.3224, 0.0371], ["H", "2i", 0.0814, 0.4647, 0.7848], ["H", "2i", 0.0851, 0.7529, 0.5259], ["H", "2i", 0.1165, 0.8602, 0.3394], ["H", "2i", 0.1803, 0.9687, 0.4656], ["H", "2i", 0.3347, 0.6699, 0.736], ["H", "2i", 0.4917, 0.0136, 0.6462]], "relaxed_in": "r²SCAN+rVV10", "starting_structure": "a measured one from the Crystallography Open Database"}, "ground_state": {"method": "r²SCAN+rVV10", "program": "our DFT code", "energy_above_hull_meV_per_atom": 473, "magnetic_order": "none"}, "notes_on_the_results": {"notes": ["The remaining notes are on the crystal's structure and ground state.", "The crystal's relaxation moved far from the starting structure.", "Its volume ends 8% smaller than in the measured structure from which it began. The calculation leaves out thermal and zero-point expansion."]}, "run_times": {"this_property": ["Our DFT code, r²SCAN+rVV10 single point with Bader charges (45 atoms, 96 k-points): 38 s on 16 vCPUs (AMD EPYC)."]}}